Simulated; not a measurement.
{"material": "amorphous SiO₂/largely crystalline HfO₂ with an oxide layer of 50% Be and 50% P", "family": "dipole layers between amorphous silica and largely crystalline hafnia", "design": {"dopant": "Be", "codopant": "P", "share": 50}, "added_cations_1e14_per_cm2": {"Be": 3.63, "P": 3.63}, "method": "Learned potentials made this structure. NEP89 quenched the two films, and PET-MAD relaxed them, and then, with every mass set to 25 u, melted the middle of the stack at 5000 K, held it at 3200 K for 4.5 ps, cooled it to 1400 K in 9 ps and then to 100 K, and relaxed it. r²SCAN at 500 eV (PAW, Γ point, dipole correction) then relaxed it for up to 12 steps, towards 0.12 eV/Å. Atoms tagged 0 stayed where the potentials put them, and those tagged 2 moved as one body. The undoped stacks' and crystalline oxides' values were calculated beforehand in the DFT code, with the same PAW files. A threshold shift is the vacuum step of a blank, which is the same stack with a layer of HfO₂, less this stack's. In trials with P alone, no chain of bonds joined the silica to the hafnia in 3 of 16 cells. The shift of such a cell is that of two separate faces with the oxide between them, and not of a bonded gate stack.", "check_against_measurements": "This method missed its check: for six elements, differences between mean shifts were 0.32 V off, where 0.25 was allowed and predicting no change gives 0.44. That supports a large change's direction, and not its size. The other quantities are unchecked. No measured shift was compared for Be. No measured shift was compared for P.", "limits": "There is no silicon channel, gate metal or fixed charge, and the layer was put at the interface by hand. The potentials have no explicit long-range electrostatics. PET-MAD's energies favour large dipoles more than r²SCAN's do, so it probably exaggerates differences between layers. The slab's free faces can set its gap. The melt's height is fixed by an assumed volume for each oxide, which the added thickness mostly repeats.", "note": "This is one small glass. Its step scatters from glass to glass by 0.6 to 1.2 V, depending on the layer, so only the mean of many is a prediction. A state's shares are as the DFT code divides it among the atoms, and another division would give other shares.", "zero_of_the_shifts": "The blank only adds HfO₂ to HfO₂, which should shift nothing, yet its vacuum step lies 0.26 ± 0.05 V from that of the stack with no layer, for an unknown cause. So the zero of these shifts is unsure by about that much, and those from the blank were mostly more negative than the measured ones. This layer's mean shift is negative from the blank and positive from the stack with no layer, so the calculation doesn't show which way it moves a threshold.", "threshold_shift_of_all_cells_V": {"mean": -0.254, "standard_error": 0.106, "cells": 126, "mean_from_the_stack_with_no_layer": 0.026}, "r2SCAN": {"vacuum_step_hafnia_less_silica_eV": -2.102, "slab_gap_eV": 4.365, "highest_filled_state_shares": {"O": 0.96, "Si": 0.03, "Hf": 0.0, "P": 0.0, "Be": 0.01}, "lowest_empty_state_shares": {"O": 0.39, "Si": 0.0, "Hf": 0.61, "P": 0.0, "Be": 0.0}, "threshold_shift_V": 0.483, "largest_force_left_eV_per_angstrom": 0.11, "dopants": {"Be": {"effective_coordination_number": 3.19, "oxygen_bond_angstrom": 1.58, "share_of_its_oxygens_on_Si": 0.08, "share_of_its_oxygens_on_Hf": 0.5}, "P": {"effective_coordination_number": 3.92, "oxygen_bond_angstrom": 1.539, "share_of_its_oxygens_on_Si": 0.06, "share_of_its_oxygens_on_Hf": 0.62}}, "Si_O_Si_bridges": 47, "oxygens_on_one_Si": 2, "O_O_bonds": 0}, "structure_from_the_learned_potentials": {"cell_angstrom": [10.5, 10.5, 29.0], "elements": "O O O O O O Si Si O Si Si O Si Si O O O Si O O O O O Si O Si O O O O O O Si O O Si Si Si O Si O O O O Si O O O Si O O Si Si Si O Si O O O Si O Si O O O Si O O O Si O O O Hf O Hf O O Hf O O O O O Hf Hf O O O O O O Hf O Hf O O O O Hf O O O O O O Hf Hf Hf Hf O O Hf O O O Hf Hf O O O Hf O O O Hf Hf Hf O Hf O O O Hf Hf O O Hf O O O O O Hf O O O P O O P P O Be Be O O O O Be O O P O Be O", "tags": "0100101101011100000011111000011001011101100101010000111000100011111111112112211222121222121121121111222111121211222221222121222221211211121121111111111111111111111111", "positions_angstrom": [[6.141, 8.973, 7.352], [10.115, 4.013, 11.477], [9.391, 1.949, 9.112], [10.166, 5.298, 6.306], [0.879, 7.694, 9.885], [6.963, 2.756, 8.465], [8.325, 3.195, 9.213], [0.961, 10.206, 12.969], [1.742, 6.793, 5.534], [4.536, 8.738, 10.495], [8.683, 5.002, 6.912], [8.937, 0.43, 11.177], [8.636, 3.703, 12.056], [3.51, 8.89, 13.256], [5.403, 3.307, 6.507], [3.148, 7.397, 7.711], [1.824, 9.548, 8.036], [3.17, 6.574, 6.306], [3.683, 3.306, 8.485], [4.172, 9.455, 9.102], [5.918, 9.31, 11.142], [8.557, 2.355, 12.979], [9.176, 7.153, 11.327], [3.402, 3.633, 10.074], [6.865, 6.083, 10.575], [0.199, 6.823, 6.057], [8.494, 9.266, 6.628], [4.538, 7.1, 5.578], [6.724, 8.22, 5.057], [3.353, 2.337, 11.034], [1.966, 4.417, 10.229], [7.877, 6.436, 6.691], [0.592, 8.653, 8.622], [4.587, 7.159, 10.206], [10.077, 9.801, 9.106], [9.038, 0.421, 9.578], [0.27, 7.484, 11.368], [6.405, 9.157, 12.702], [7.638, 0.006, 8.867], [7.781, 6.507, 11.86], [3.136, 8.1, 16.136], [3.407, 5.007, 6.558], [8.854, 4.558, 8.486], [1.016, 6.184, 12.006], [5.357, 8.448, 5.996], [0.323, 3.842, 16.443], [4.016, 9.436, 6.338], [3.487, 2.079, 13.754], [8.147, 7.855, 5.846], [7.968, 3.675, 6.227], [6.979, 1.038, 6.519], [7.304, 10.127, 7.34], [2.572, 2.242, 12.479], [5.391, 5.793, 9.962], [7.412, 10.342, 13.156], [4.506, 4.257, 7.474], [0.11, 7.644, 7.459], [5.345, 5.358, 8.387], [7.057, 7.646, 12.791], [3.329, 9.028, 7.786], [9.567, 7.525, 5.078], [6.842, 2.643, 6.855], [7.796, 3.385, 10.718], [7.356, 8.539, 16.134], [3.388, 8.94, 11.638], [8.718, 0.73, 12.755], [4.593, 4.581, 10.678], [2.256, 9.719, 13.867], [8.066, 5.105, 12.686], [1.108, 4.612, 11.604], [0.555, 8.851, 12.162], [1.513, 1.022, 12.201], [10.38, 3.522, 23.941], [3.549, 8.913, 17.916], [10.322, 7.606, 19.978], [10.378, 10.212, 22.416], [5.129, 9.094, 22.128], [6.902, 5.275, 20.25], [5.203, 6.451, 19.702], [5.128, 6.372, 21.929], [5.129, 3.842, 22.119], [6.876, 3.523, 23.938], [1.82, 9.802, 18.572], [8.628, 9.097, 22.123], [4.928, 1.048, 19.867], [6.878, 4.961, 22.409], [10.381, 6.328, 23.881], [10.376, 1.079, 23.892], [3.442, 5.147, 20.223], [1.628, 9.092, 22.124], [10.344, 5.044, 20.271], [3.3, 7.557, 19.446], [1.628, 7.62, 23.513], [3.325, 0.01, 20.408], [3.512, 3.859, 18.221], [8.629, 3.847, 22.127], [1.142, 1.518, 15.455], [1.657, 4.764, 18.345], [3.129, 2.361, 19.523], [6.882, 9.067, 18.185], [5.136, 1.121, 21.932], [8.628, 6.375, 21.926], [3.375, 8.768, 23.943], [6.887, 0.455, 20.244], [5.123, 9.837, 18.858], [9.216, 1.306, 16.139], [10.216, 3.568, 18.511], [1.628, 2.373, 23.517], [8.626, 6.365, 19.75], [5.128, 7.621, 23.516], [10.016, 0.176, 13.574], [8.46, 2.401, 18.386], [10.381, 4.959, 22.41], [3.379, 6.326, 23.885], [1.633, 6.369, 21.927], [10.377, 8.77, 23.94], [3.378, 10.206, 22.415], [10.45, 8.981, 18.468], [6.878, 6.329, 23.884], [6.879, 8.77, 23.941], [8.63, 1.127, 21.932], [1.601, 1.012, 19.783], [1.63, 3.84, 22.123], [9.343, 5.301, 18.04], [3.38, 3.52, 23.94], [3.379, 4.958, 22.41], [8.628, 7.625, 23.511], [5.13, 2.375, 23.514], [3.381, 1.078, 23.884], [8.803, 1.103, 19.881], [1.624, 1.12, 21.934], [5.329, 7.609, 17.78], [4.478, 6.041, 15.638], [6.879, 10.212, 22.416], [0.344, 5.851, 16.574], [1.026, 7.263, 17.836], [3.346, 7.327, 13.783], [8.629, 2.374, 23.518], [5.121, 2.155, 18.069], [0.564, 1.519, 17.852], [6.883, 1.08, 23.892], [5.322, 2.149, 15.583], [4.191, 0.193, 16.723], [1.61, 6.339, 19.746], [4.997, 5.171, 18.094], [8.63, 7.635, 17.889], [3.012, 3.216, 16.316], [0.152, 0.873, 16.411], [6.699, 0.582, 17.023], [10.387, 10.29, 20.229], [5.304, 1.238, 16.776], [3.26, 6.844, 15.26], [9.307, 6.82, 15.618], [1.511, 2.95, 15.957], [3.885, 2.546, 15.105], [5.048, 9.291, 13.62], [6.964, 7.791, 19.783], [1.963, 6.022, 15.371], [7.064, 6.067, 16.516], [8.171, 1.232, 17.248], [0.224, 9.857, 16.53], [10.491, 2.357, 20.127], [8.05, 7.207, 16.415], [8.669, 10.212, 18.352], [5.492, 6.205, 16.876], [1.814, 3.688, 12.73]]}, "structure_after_r2SCAN": {"cell_angstrom": [10.5, 10.5, 29.0], "elements": "O O O O O O Si Si O Si Si O Si Si O O O Si O O O O O Si O Si O O O O O O Si O O Si Si Si O Si O O O O Si O O O Si O O Si Si Si O Si O O O Si O Si O O O Si O O O Si O O O Hf O Hf O O Hf O O O O O Hf Hf O O O O O O Hf O Hf O O O O Hf O O O O O O Hf Hf Hf Hf O O Hf O O O Hf Hf O O O Hf O O O Hf Hf Hf O Hf O O O Hf Hf O O Hf O O O O O Hf O O O P O O P P O Be Be O O O O Be O O P O Be O", "tags": "0100101101011100000011111000011001011101100101010000111000100011111111112112211222121222121121121111222111121211222221222121222221211211121121111111111111111111111111", "positions_angstrom": [[6.141, 8.973, 7.352], [10.138, 3.918, 11.524], [9.391, 1.949, 9.112], [10.166, 5.298, 6.306], [0.889, 7.671, 9.87], [6.963, 2.756, 8.465], [8.326, 3.192, 9.211], [1.004, 10.096, 12.956], [1.742, 6.793, 5.534], [4.56, 8.72, 10.482], [8.683, 5.002, 6.912], [8.934, 0.402, 11.17], [8.645, 3.641, 12.073], [3.548, 8.771, 13.248], [5.403, 3.307, 6.507], [3.148, 7.397, 7.711], [1.824, 9.548, 8.036], [3.17, 6.574, 6.306], [3.683, 3.306, 8.485], [4.172, 9.455, 9.102], [5.934, 9.285, 11.151], [8.563, 2.29, 12.994], [9.202, 7.06, 11.306], [3.412, 3.591, 10.071], [6.87, 6.022, 10.589], [0.199, 6.823, 6.057], [8.494, 9.266, 6.628], [4.538, 7.1, 5.578], [6.724, 8.22, 5.057], [3.407, 2.277, 11.012], [1.953, 4.318, 10.228], [7.877, 6.436, 6.691], [0.592, 8.653, 8.622], [4.624, 7.15, 10.179], [10.077, 9.801, 9.106], [9.039, 0.419, 9.573], [0.295, 7.396, 11.346], [6.431, 9.094, 12.701], [7.638, 0.006, 8.867], [7.805, 6.44, 11.855], [3.222, 7.84, 16.111], [3.407, 5.007, 6.558], [8.854, 4.558, 8.486], [1.044, 6.095, 11.986], [5.357, 8.448, 5.996], [0.468, 3.51, 16.379], [4.016, 9.436, 6.338], [3.56, 1.938, 13.714], [8.147, 7.855, 5.846], [7.968, 3.675, 6.227], [6.979, 1.038, 6.519], [7.304, 10.127, 7.34], [2.635, 2.137, 12.45], [5.396, 5.765, 9.965], [7.44, 10.274, 13.17], [4.506, 4.257, 7.474], [0.11, 7.644, 7.459], [5.345, 5.358, 8.387], [7.096, 7.592, 12.778], [3.329, 9.028, 7.786], [9.567, 7.525, 5.078], [6.842, 2.643, 6.855], [7.813, 3.36, 10.723], [7.513, 8.234, 16.079], [3.415, 8.871, 11.638], [8.74, 0.667, 12.751], [4.571, 4.572, 10.683], [2.276, 9.559, 13.869], [8.089, 5.05, 12.702], [1.131, 4.514, 11.616], [0.568, 8.75, 12.164], [1.595, 0.897, 12.186], [10.52, 3.12, 23.872], [3.687, 8.592, 17.897], [10.445, 7.241, 19.919], [10.518, 9.811, 22.347], [5.268, 8.692, 22.059], [7.038, 4.888, 20.177], [5.345, 6.089, 19.622], [5.268, 5.97, 21.86], [5.269, 3.441, 22.05], [7.016, 3.121, 23.87], [1.94, 9.455, 18.518], [8.768, 8.696, 22.054], [5.065, 0.695, 19.809], [7.018, 4.559, 22.34], [10.521, 5.927, 23.812], [10.516, 0.677, 23.824], [3.596, 4.759, 20.147], [1.767, 8.691, 22.055], [10.479, 4.671, 20.203], [3.435, 7.19, 19.402], [1.767, 7.218, 23.444], [3.472, -0.361, 20.336], [3.651, 3.526, 18.185], [8.769, 3.446, 22.058], [1.266, 1.189, 15.417], [1.791, 4.422, 18.284], [3.263, 1.997, 19.464], [7.024, 8.731, 18.125], [5.276, 0.72, 21.863], [8.768, 5.973, 21.857], [3.515, 8.367, 23.874], [7.028, 0.082, 20.182], [5.28, 9.492, 18.815], [9.343, 1.003, 16.099], [10.348, 3.213, 18.441], [1.768, 1.972, 23.448], [8.763, 5.993, 19.674], [5.268, 7.22, 23.447], [10.057, 0.106, 13.532], [8.579, 2.064, 18.34], [10.52, 4.557, 22.341], [3.519, 5.924, 23.816], [1.773, 5.968, 21.858], [10.516, 8.368, 23.871], [3.518, 9.805, 22.346], [10.582, 8.632, 18.403], [7.018, 5.927, 23.815], [7.019, 8.369, 23.872], [8.769, 0.726, 21.863], [1.738, 0.661, 19.724], [1.77, 3.439, 22.054], [9.478, 4.947, 17.971], [3.52, 3.118, 23.871], [3.519, 4.557, 22.341], [8.767, 7.223, 23.442], [5.27, 1.973, 23.445], [3.521, 0.676, 23.815], [8.941, 0.738, 19.812], [1.764, 0.719, 21.866], [5.448, 7.291, 17.712], [4.585, 5.821, 15.535], [7.018, 9.811, 22.348], [0.478, 5.515, 16.496], [1.151, 6.904, 17.788], [3.427, 7.179, 13.731], [8.769, 1.973, 23.449], [5.277, 1.857, 18.034], [0.688, 1.176, 17.809], [7.023, 0.678, 23.823], [5.446, 1.838, 15.539], [4.322, -0.104, 16.716], [1.734, 5.981, 19.677], [5.115, 4.855, 17.991], [8.756, 7.28, 17.83], [3.134, 2.906, 16.288], [0.27, 0.544, 16.364], [6.832, 0.279, 16.976], [10.528, 9.925, 20.174], [5.436, 0.937, 16.74], [3.358, 6.626, 15.182], [9.438, 6.5, 15.555], [1.649, 2.624, 15.888], [4.022, 2.293, 15.072], [5.078, 9.183, 13.635], [7.094, 7.416, 19.713], [2.074, 5.78, 15.282], [7.176, 5.767, 16.432], [8.266, 0.98, 17.169], [0.329, 9.528, 16.473], [10.626, 2.003, 20.071], [8.182, 6.887, 16.345], [8.808, 9.844, 18.31], [5.598, 5.918, 16.778], [1.862, 3.576, 12.723]]}, "run_times": ["melt and quench of 2 cells with the learned potential PET-MAD, 64 runs (166 atoms): 2,256 to 5,092 s each on 4 vCPUs (AMD EPYC, Intel Xeon).", "r²SCAN relaxation, 126 runs (166 atoms): 120 to 810 s each on 16 vCPUs (AMD EPYC, Intel Xeon).", "HSE06 single point, 4 runs (166 atoms): 592 to 668 s each on 16 vCPUs (AMD EPYC, Intel Xeon)."]}